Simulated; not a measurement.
{"formula": "AgAlSe2", "space_group": "P4_2/m", "property": "electric field gradients and quadrupole couplings", "method": {"name": "r²SCAN+rVV10", "program": "dft", "known_error": "In our tests on 74 crystals, 83 quadrupole couplings of various elements lay typically 10% from the measured ones, and within 25% four times in five, though small ones can be far off."}, "notes": ["The gradients are for atoms at rest. Vzz is the tensor's principal value of largest size. A coupling is the size of eQVzz/h, for the isotope's tabulated quadrupole moment Q (Stone, IAEA, INDC(NDS)-0833, 2021).", "The remaining notes are on the crystal's structure and ground state.", "r²SCAN+rVV10 puts Cu's and Ag's filled d levels too high, so such a compound's gap is typically 0.6 to 1.1 eV too narrow, and can close."], "caution": "Some of these results are doubtful; see the notes after them.", "values": {"sites": {"Ag": {"Vzz_1e21_V_per_m2": -20.1, "asymmetry": 0.23}, "Al": {"Vzz_1e21_V_per_m2": -0.51, "asymmetry": 0.0, "Vzz_axis": "along c", "isotope": "27Al", "quadrupole_coupling_size_MHz": 1.8, "highest_NQR_line_MHz": 0.54}, "Se": {"Vzz_1e21_V_per_m2": 1.68, "asymmetry": 0.87}}}, "structure": {"cell": {"a": 6.095, "c": 6.073}, "sites": [["Ag", "2c", 0, 0.5, 0], ["Al", "2e", 0, 0, 0.25], ["Se", "4j", 0.2521, 0.177, 0]], "relaxed_in": "r²SCAN+rVV10", "starting_structure": "a calculated one from the Open Quantum Materials Database"}, "ground_state": {"method": "r²SCAN+rVV10", "program": "dft", "energy_above_hull_meV_per_atom": 97, "magnetic_order": "none"}, "notes_on_the_results": {"notes": ["By Löwdin's projections, Al's p orbital along the axis of Vzz holds 0.54 electrons, and the two across it 0.59 each on average. These counts move charge from anions to cations, so they compare only between sites with like neighbours, and to about 0.03 electron. In our tests an imbalance of under 0.2 electron followed the gradient poorly.", "Where the asymmetry is near 1, Vzz's sign and axis say little.", "The remaining notes are on the crystal's structure and ground state.", "The crystal lies 97 meV per atom above another structure of this formula, a measured one (COD 1509160) in space group I-42d."]}, "run_times": {"this_property": ["r²SCAN+rVV10 single point with electric field gradients (8 atoms, 180 k-points): 11 s on 4 vCPUs (AMD EPYC).", "r²SCAN+rVV10 single point (8 atoms, 180 k-points): 16 s on 4 vCPUs (AMD EPYC).", "Together these used 1.8 vCPU-minutes."]}}